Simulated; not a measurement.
{"formula": "Y2RhIrGa4", "space_group": "Amm2", "property": "Bader charges", "method": {"name": "r²SCAN, with Bader's analysis of the density", "program": "our DFT code", "known_error": "In our tests on over 100 crystals, our DFT code's and VASP's mean charges of an element differed by 0.01 e in the median, and by about 0.3 e at most, in perchlorates, where our DFT code's match a calculation with all the electrons."}, "notes": ["Sites are numbered by element in the order of the structure's list, and are given only where an element's atoms differ by 0.05 e or more.", "A Bader charge is not an oxidation state: in a salt it's usually smaller, and in an alloy it also counts how the atoms share the space.", "Our own script averages the atoms' charges, and gives any maximum of the density on a bond between two like atoms of a non-metal or metalloid to those atoms.", "Electrons between the atoms, as in an electride, count as an atom's unless the density has a maximum there.", "The values leave out spin–orbit coupling."], "structure": {"cell": {"a": 6.697, "b": 4.289, "c": 10.119}, "sites": [["Y", "2a", 0, 0, 0], ["Y", "2b", 0.5, 0, 0.1598], ["Rh", "2a", 0, 0, 0.2838], ["Ir", "2b", 0.5, 0, 0.8739], ["Ga", "4c", 0.1935, 0, 0.7167], ["Ga", "4c", 0.3042, 0, 0.4416]], "relaxed_in": "r²SCAN", "starting_structure": "a calculated one from the Open Quantum Materials Database"}, "values": {"mean_charges_e": {"Y": 1.71, "Rh": -1.32, "Ir": -1.7, "Ga": -0.1}, "charges_of_unlike_sites_e": {"Ga1": -0.13, "Ga2": -0.07}, "mean_basin_volumes_Å3": {"Y": 15.1, "Rh": 21.8, "Ir": 24.6, "Ga": 17.2}}, "ground_state": {"method": "r²SCAN", "program": "our DFT code", "energy_above_hull_meV_per_atom": 24, "magnetic_order": "none"}, "run_times": {"this_property": ["Our DFT code, r²SCAN single point with Bader charges (8 atoms, 600 k-points): 56 s on 4 vCPUs (AMD EPYC)."]}}